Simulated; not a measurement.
{"formula": "InSiTe3", "space_group": "P-31m", "property": "band gap", "method": {"name": "HSE06, without phonons or spin–orbit coupling, but for the values that name the coupling", "program": "dft"}, "notes": ["HSE06's band edges were sought on its k-mesh, at points where the ground state's bands lie at or near their edges, and where its own levels pointed to a narrower gap. So a place that symmetry doesn't fix is usually taken from those bands, and is only rough.", "The change that spin–orbit coupling makes to the gap is from HSE06 made self-consistent with it.", "In our tests on 16 gaps under 4 eV, HSE06 with the coupling was 0.2 eV narrower than measured on average, and it can be 1 eV narrower in an ionic crystal.", "Coordinates of k are in the reciprocal axes of the conventional cell."], "structure": {"cell": {"a": 7.077, "c": 7.213}, "sites": [["In", "2c", "1/3", "2/3", 0], ["Si", "2e", 0, 0, 0.1602], ["Te", "6k", 0.3388, 0, 0.2626]], "relaxed_in": "r²SCAN+rVV10", "starting_structure": "a calculated one from the Materials Project"}, "values": {"band_gap_eV": 0.95, "gap_type": "indirect", "valence_top_at": "near k = (0.33, 0.33, 0.03)", "conduction_bottom_at": "near k = (0.62, −0.25, 0.33)", "least_direct_gap_eV": 1.26, "least_direct_gap_at": "near k = (0.64, −0.28, 0.27)", "band_gap_with_spin_orbit_eV": 0.81, "least_direct_gap_with_spin_orbit_eV": 1.19}, "ground_state": {"method": "r²SCAN+rVV10", "program": "dft", "energy_above_hull_meV_per_atom": 0, "band_gap_eV": 0.65, "band_gap_with_spin_orbit_eV": 0.54, "magnetic_order": "none"}, "notes_on_the_results": {"on_the_method": {"known_error": "In our tests on 27 semiconductors to which it gave under 1 eV, HSE06 missed the measured gap by 0.2 eV on average."}}, "run_times": {"this_property": ["HSE06 single point with band energies, 2 runs (10 atoms): 96 s (3×3×3 k-mesh, bands at 4 k-points) and 2.7 min (4×4×4 k-mesh, bands at 3 k-points) on 16 vCPUs (Intel Xeon).", "HSE06+SOC single point with band energies (10 atoms, 3×3×3 k-mesh, bands at 4 k-points): 3.8 min on 32 vCPUs (Intel Xeon).", "Together these used 3.1 vCPU-hours."]}}